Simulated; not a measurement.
{"formula": "K2PaF7", "space_group": "C2/c", "property": "orbital make-up of the electronic states", "method": {"name": "r²SCAN, with Löwdin's projections of the states", "program": "our DFT code", "known_error": "In our tests on 61 crystals, our DFT code and VASP agreed within 0.05 eV on a centre and 1 point on a share nine times in ten, but another choice of orbitals often changes a share by 10 to 60% of itself, and typically moves a centre by 0.1 eV, or by 0.3 for an early metal's d and 0.7 for a metal's p."}, "notes": ["Our DFT code projects the states on free atoms' orbitals, made orthogonal by Löwdin's method, and our own script averages over energy, so counts and shares are approximate.", "A shell's centre is the mean energy of the middle 80% of its filled states, over all its element's atoms, and its marks are the means around their 10% and 90% points. Its count includes its share of the bonds, so a formally empty shell has one too.", "What a shell has below the lowest energy that is counted, as in the 2s bands of N, O and F, is left out, so its count can be short.", "Energies are from the valence-band top, and states are counted down to −12 eV, or −17 for K 3p. A shell may have gaps between its marks, so its centre is a mean and needn't be a level. Weight in a distant band can pull a mark far out, and the centre too.", "In reality the 5f states of Pa are much changed by spin–orbit coupling and by correlation, which are left out, so their figures are only a rough guide.", "The shares of the highest filled and the lowest empty state are means over any states that are degenerate with them. Those within 0.3 eV can differ, since a flatter band nearby can outweigh that state.", "The rest of the states lies in shells that aren't named, such as most elements' outer s, or in no orbital, as between the atoms. Most metals' empty p shells aren't projected on, so their neighbours' counts and shares take in part of that weight.", "The d shell of Pa is wide enough to take in part of the neighbours' states, so its weight in the filled states can be too high.", "The remaining notes are on the crystal's structure and ground state.", "Few compounds of Pa have been made, so a missing competing phase is likelier than usual.", "Where empty 5f levels set the gap, that in r²SCAN can be far narrower than a hybrid functional's, and we haven't tested it against measurement.", "With spin–orbit coupling a gap in r²SCAN is usually too narrow, so it needn't be nearer the real one than the gap without."], "structure": {"cell": {"a": 13.697, "b": 6.71, "c": 8.14, "beta": 125.32}, "sites": [["K", "8f", 0.1758, 0.008, 0.2479], ["Pa", "4e", 0, 0.5243, 0.25], ["F", "4e", 0, 0.8516, 0.25], ["F", "8f", 0.0766, 0.3647, 0.068], ["F", "8f", 0.1142, 0.2768, 0.4342], ["F", "8f", 0.1783, 0.3828, 0.8539]], "relaxed_in": "r²SCAN", "starting_structure": "a measured one from the Crystallography Open Database"}, "values": {"filled_shells": {"K 3p": {"electrons_per_atom": 6.0, "centre_eV": -9.16, "lower_mark_eV": -9.2, "upper_mark_eV": -9.1}, "Pa 6d": {"electrons_per_atom": 1.3, "centre_eV": -2.73, "lower_mark_eV": -3.2, "upper_mark_eV": -1.7}, "Pa 5f": {"electrons_per_atom": 1.3, "centre_eV": -1.66, "lower_mark_eV": -2.5, "upper_mark_eV": -0.7}, "F 2p": {"electrons_per_atom": 5.5, "centre_eV": -1.35, "lower_mark_eV": -2.8, "upper_mark_eV": -0.3}}, "shares_within_0.3_eV_of_the_valence_band_top_percent": {"F 2p": 96, "Pa 5f": 1, "the rest": 3}, "shares_within_0.3_eV_of_the_conduction_band_bottom_percent": {"Pa 5f": 91, "F 2p": 7, "the rest": 2}, "shares_of_the_highest_filled_state_percent": {"F 2p": 98, "Pa 5f": 1, "the rest": 1}, "shares_of_the_lowest_empty_state_percent": {"Pa 5f": 94, "F 2p": 4, "the rest": 1}}, "ground_state": {"method": "r²SCAN", "program": "our DFT code", "energy_above_hull_meV_per_atom": 0, "magnetic_order": "none"}, "notes_on_the_results": {"notes": ["The highest energy at which K 3p holds most of the states is −9.01 eV, and the next band begins 5.70 eV above that."]}, "run_times": {"this_property": ["Our DFT code, r²SCAN single point with density of states (20 atoms, 5×5×5 k-mesh, 11×11×11 k-mesh for the density of states): 59 s on 16 vCPUs (AMD EPYC)."]}}